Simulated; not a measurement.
{"property": "XPS core-level shifts at a defect", "host": "rhombohedral LaAlO₃", "formula": "LaAlO3", "space_group": "R-3c", "defect": "Sr on a site of La", "symbol": "Sr_La(-1)", "charge": -1, "series": ["Core-level shifts of the host's atoms around a guest on a site of La in rhombohedral LaAlO₃"], "method": "Every value is calculated by DFT, and not measured, in the plane-wave PAW program VASP 6.6.1. The cell has 160 sites, on a lattice from r²SCAN in our DFT code, with one mean-value k-point, a cutoff of 410 eV and the PAW files Al_GW, La, O and Sr_sv. The start is the lowest state of this charge in an earlier search of many sites, shapes and spins, in r²SCAN and HSE06. Its relaxation is in the meta-GGA r²SCAN, as a closed shell. That state's bonds, charges and core levels are used to choose at most three atoms, within 5.5 Å of the defect. On that structure, r²SCAN, the screened hybrid HSE06 and the GGA PBEsol give each one's binding energy as the difference of two total energies (ΔSCF), without and with a whole core hole. Its electron leaves the cell, the valence electrons relax, and the atoms and the other core electrons are held. The hole has no spin, and there is no spin–orbit coupling. Such an energy holds a constant of the PAW file, so only its shift is given, from a reference in the same supercell. Our own code aligns each cell with the perfect one by its far atoms' core levels, and takes out the potential of a charged defect's images, as Kumagai and Oba's point charges (Phys. Rev. B 89, 195205) in the crystal's calculated static permittivity. Bader charges are from critic2, with the smooth valence density summed in the whole density's basins, so they can differ from all-electron ones. The warm-ups start from neutral atoms' density, which in a charged cell draws a harmless warning from VASP's mixer (BRMIX).", "definitions": "A positive shift is to a higher binding energy. It's that between two peaks of one sample, with one Fermi level, in the limit of few defects. A defect that moves the Fermi level also moves all the peaks together, which isn't counted. A charged defect's own potential is counted, with no screening by free carriers or by a nearby defect of the other sign. The initial-state part is from the Kohn–Sham core level in the ground state, and the screening part is the rest, which is negative where the electrons screen the hole better than at the reference. The final state is the one that an SCF with a closed shell reached, and there are no satellites, widths or intensities. Few atoms lie beside a dilute defect, so a shift doesn't show that its peak could be seen. A small v is a vacancy.", "lab_check": "This method missed its lab check, whose mark was a mean miss of 25%. On 36 shifts of a host's atom with one or two known bonds changed, r²SCAN's mean miss was 0.63 eV, or 56% of the measured shifts' mean size (59% in HSE06 and 52% in PBEsol). Of the 34 that were measured at 0.3 eV or more, it gave 33 the right sign and 1 almost no shift, but it gave the smaller shift of Si–H in silicon the wrong sign. All are lines of O, C, Si, Ge or As, so no metal's line was checked, and none was measured at a lone defect in a bulk crystal. They are of the same bond at a surface, at an interface or in a film, where its strain, screening and charge differ. Our shift was too large in 13 of the 14 where our defect was charged (mostly O–H), and too small in 15 of the 22 where it was neutral. On 6 shifts between two forms of a guest, mostly in heavily doped or implanted samples, r²SCAN's mean miss was 2.55 eV (89%), with every sign right. Most of that miss is from two shifts in SiO₂ between forms of opposite charge, which it made about 2.5 times too large.", "known_error": "In our tests in r²SCAN, a cell about twice as large moved 35 shifts at 16 charged defects by a mean 0.02 eV (1.5% of their mean size) and at most 0.08, and 12 shifts at 6 neutral ones by a mean 0.04 eV (6%) and at most 0.15, at a deep defect in silicon. A cutoff of 600 eV with harder PAW files for the light elements moved 20 shifts by a mean 0.01 eV (0.7%). Like atoms' core levels in the perfect cells differ by up to 0.04 eV, and mostly by under 0.01, so a shift of under 0.1 eV means little. Searching 61 defects again, with three times the random moves, found a lower state at 7 of their 183 stable charges (4%).", "notes": ["A list of an atom's neighbours stops at twelve or fourteen, and may skip mere contacts, so more atoms can lie within its range of lengths.", "Sr's own line isn't given, as this defect is the reference for Sr's other forms in this crystal.", "In our tests on a few gas molecules, the frozen core of this PAW file for Al put two Al 2p shifts a mean 0.15 eV (12%) off all-electron ΔSCF's in PySCF."], "lines": [{"line": "O 1s", "atom": "O2", "which": "the O whose bonds the defect changes most, or one of several such, which is on or near a site of its own, 2.6 Å from the nearest part of the defect", "neighbours_in_r²SCAN": "2 Al at 1.89 Å, 1 Sr at 2.58 Å and 3 La at 2.66 to 2.78 Å", "Bader_charge_in_r²SCAN_e": -1.58, "against": "the line of O in the perfect crystal", "shift_eV": {"r²SCAN": -0.22, "HSE06": -0.24, "PBEsol": -0.21}, "agreement_between_methods": "The three methods agree on the sign. They span 0.03 eV, or 13% of their mean size.", "parts_in_r²SCAN_eV": {"initial_state": -0.3, "screening": 0.08}, "alignment_and_images_included_in_r²SCAN_eV": -0.23, "reference_sites_in_r²SCAN": [{"neighbours": "2 Al at 1.90 Å and 4 La at 2.52 to 2.85 Å", "Bader_charge_e": -1.55}]}, {"line": "Al 2p", "atom": "Al17", "which": "of the Al at and around the defect, the one with the largest initial-state shift, which is on or near a site of its own, 3.3 Å from the nearest part of the defect", "neighbours_in_r²SCAN": "6 O at 1.89 to 1.92 Å", "Bader_charge_in_r²SCAN_e": 2.52, "against": "the line of Al in the perfect crystal", "shift_eV": {"r²SCAN": -0.1, "HSE06": -0.1, "PBEsol": -0.09}, "agreement_between_methods": "The three methods agree that it's within 0.1 eV of zero. They span 0.01 eV.", "parts_in_r²SCAN_eV": {"initial_state": -0.1, "screening": 0.0}, "alignment_and_images_included_in_r²SCAN_eV": -0.22, "reference_sites_in_r²SCAN": [{"neighbours": "6 O at 1.90 Å", "Bader_charge_e": 2.52}]}], "structure_in_r²SCAN": {"shape": "One Sr lies on a 12-fold site of La, with 12 O at 2.58 to 2.87 Å.", "largest_force_eV_per_Å": 0.03, "triplet_above_the_closed_shell_at_this_structure_and_k_point_eV": 4.62, "nearest_and_most_shifted_atoms": {"columns": "atom, x, y and z (Å from the defect's middle), Bader charge (e), and initial-state shift (eV; Al 2p and O 1s) from its own site in the perfect crystal, or for one of the defect's own atoms from its reference", "rows": ["Sr1 0.000 0.000 0.000 +1.61 –", "O2 -1.288 -2.230 0.000 -1.58 -0.30", "O3 2.583 0.005 -0.009 -1.58 -0.30", "O4 -1.288 2.240 0.008 -1.58 -0.29", "O5 0.158 1.566 -2.210 -1.57 -0.21", "O6 1.278 0.919 2.210 -1.57 -0.21", "O7 -1.446 0.640 2.218 -1.57 -0.20", "O8 1.278 -0.933 -2.219 -1.57 -0.20", "O9 -1.446 -0.654 -2.226 -1.57 -0.20", "O10 0.158 -1.580 2.226 -1.57 -0.20", "O11 1.436 -2.477 0.008 -1.56 -0.15", "O12 -2.864 0.005 -0.008 -1.56 -0.14", "O13 1.435 2.486 0.000 -1.56 -0.14", "Al14 0.000 -0.001 3.268 +2.52 -0.09", "Al15 -0.001 -0.001 -3.267 +2.52 -0.09", "Al16 2.676 1.540 1.089 +2.52 -0.10", "Al17 -2.673 -1.549 -1.089 +2.52 -0.10"]}, "primitive_cell_Å": ["-2.6844 1.5498 4.3704", "-2.6844 -1.5498 -4.3704", "0.0000 -3.0997 4.3704"], "supercell_matrix": [[-1, 1, -1], [-1, 1, 3], [3, 1, -1]], "nearest_image_Å": 13.1}, "run_times": ["r²SCAN relaxation in VASP, with core levels and a triplet's single point (160 atoms): 1,478 s on 16 vCPUs (Intel Xeon).", "r²SCAN relaxation of the perfect cell in VASP, with core levels (160 atoms): 335 s on 16 vCPUs (Intel Xeon).", "r²SCAN single point in VASP, and its Bader charges in critic2, 2 runs (160 atoms): 338 to 449 s each on 16 vCPUs (AMD EPYC, Intel Xeon).", "r²SCAN single points without a core hole and with each, in VASP, from a semilocal warm-up, 3 runs (160 atoms): 584 to 907 s each on 16 vCPUs (AMD EPYC, Intel Xeon).", "HSE06 single point without a core hole, in VASP, from a semilocal warm-up, 2 runs (160 atoms): 1,914 to 1,939 s each on 16 vCPUs (AMD EPYC, Intel Xeon).", "HSE06 single point with a core hole, in VASP, from a semilocal warm-up, 4 runs (160 atoms): 1,308 to 2,320 s each on 16 vCPUs (AMD EPYC, Intel Xeon).", "PBEsol single points without a core hole and with each, in VASP, from a semilocal warm-up, 3 runs (160 atoms): 439 to 559 s each on 16 vCPUs (AMD EPYC).", "PBEsol single point without a core hole, in VASP, from a semilocal warm-up (160 atoms): 353 s on 16 vCPUs (AMD EPYC)."]}